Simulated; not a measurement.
{"film": "amorphous Ga–Zn oxide (Ga:Zn = 5:1)", "defect": "one added H", "method": "Plane-wave PAW DFT in VASP 6.6.1, with the potentials In_d, Ga_d_GW, Zn, O and H, at 450 eV, in a periodic amorphous cell of about 72 metal atoms, made self-consistent at the one k-point (¼, ¼, ¼). Each run begins with a rough one in PBEsol, which in a charged cell gives a BRMIX warning, as it starts from neutral atoms. Every run is a single point at a structure that r²SCAN relaxed in our DFT code, in a cell that a learned potential had quenched. A defect's structure is a minimum from a search about one site. It needn't be the lowest there, nor its charge the stable one. The cell has one defect for about 100 O, and a uniform background cancels any charge. Its O are matched to the perfect film's by the least movement, which also names any vacant site, and a distance from the defect is from the nearest of that site and its H. r²SCAN and LAK are meta-GGAs, and HSE06 is a screened hybrid. A quadrupole coupling, as NMR sees it, is C_Q = eQV_zz/h, where V_zz is the largest principal value in size of the electric field gradient at the nucleus, with the atoms at rest and no spin. η is that tensor's asymmetry, from 0 to 1, and near 1 the sign of C_Q means little. Q is 2.85783 for ²H, −25.58 for ¹⁷O, 772 for ¹¹⁵In, 107 for ⁷¹Ga and 122 for ⁶⁷Zn, in mb (Pyykkö, Mol. Phys. 116, 1328, 2018), the last good to 8%. The cores are frozen, so their polarisation is left out. The atoms described are any H, any hydroxyl's O, the nearest metal to any H on metal and, where electrons are trapped, the nearby metal or pair of metals whose spheres gain most s electrons in r²SCAN. Beside an H, those must also match the metals that hold the electrons in our DFT code. If that leaves no O or no metal, the most changed one is added, which is that within 4 Å whose 1s level the defect moves most, up or down. In, Ga and Zn count as bonded to O within 2.65, 2.35 and 2.5 Å, and to H within 2.45, 2.2 and 2.25, and H to O within 1.3.", "film's_making": "The film is modelled by 8 cubic, periodic and stoichiometric cells of 174 atoms, with no surface and no hydrogen of their own. A learned potential cooled each from a melt, at 10 K/ps from 1,900 to 700 K, at no pressure. r²SCAN relaxed the cells to zero pressure, though a cube keeps a shear stress of about 1 GPa, and aged them: it put a vacancy (neutral, and +2) or a proton at each O, or a hydride beside each metal atom, relaxed, undid that and relaxed again, and kept any form that was over 0.04 eV lower with no O–O or metal–metal bond. A wider search can still find lower ones. A sputtered or ALD film isn't made so, and its structure may differ.", "known_errors": "Against PySCF's r²SCAN with all electrons in 11 small molecules, the gradients at In, Ga and Zn were on average 10 to 12% too small with the usual potentials, and 2 to 4% with semicore ones, which free the next s and p shells. With either they were about 4% too small at O, and 3% too large at H. In four cells of amorphous InGaZnO₄, semicore potentials raised In's by 10%, Ga's by 9% and Zn's by 4%. No value here is corrected for that. In five defects' cells with the usual potentials, a cutoff of 600 eV or four k-points moved an element's in r²SCAN by under 1% on average. No larger cell was tried, and no second code has repeated a film.", "lab_check": "Against seven measured couplings of Zn, Ga and O in crystalline oxides and hydroxides, r²SCAN's median miss was 20%, which misses our bar of 15%, LAK's 20% and HSE06's 18%. r²SCAN's were 20 to 26% too small at three Ga, 43% at the one Zn, and up to 17% too large at three O. With semicore potentials, which we tried afterwards, its median miss was 18%. We found none at In or H, or in a film.", "series": "Quadrupole couplings: added H atoms in amorphous Ga–Zn oxide (Ga:Zn = 5:1)", "cell": {"name": "cell 4, site 147", "atoms_with_no_defect": "Ga60 Zn12 O102", "side_Å": 12.78, "film's_density_g/cm³": 5.2}, "charge": "−1", "hydrogen_is": "H on metal", "atoms_within_4_Å_of_the_defect_or_described_below,_by_their_numbers_in_this_cell,_xyz_in_Å": "H 174: 0.00 0.00 0.00; Ga 26: -0.30 1.37 -0.98; Zn 66: -0.15 -0.53 1.64; O 147: 1.66 1.34 -1.40; O 158: -2.15 1.34 -0.45; O 146: -1.35 -0.37 -2.18; O 74: 1.62 0.10 2.21; O 140: -1.28 0.99 2.40; O 162: 1.25 -2.35 1.17; O 121: 0.27 2.91 0.06; Ga 17: -2.87 -0.38 -0.81; Ga 7: 2.60 -1.13 1.26; O 110: -1.66 -1.77 2.02; O 73: -2.23 -2.16 -0.61; Ga 0: -0.99 -2.25 -2.10; Ga 25: -2.69 1.39 1.34; Ga 52: 2.07 2.68 -0.11; Ga 9: 3.09 0.20 -1.74; O 149: 3.54 -0.49 -0.11; O 112: -0.67 2.36 -2.81; O 94: 0.26 -3.46 -1.39; O 133: -3.77 -0.09 1.02; Ga 28: -2.21 -3.15 0.93; Ga 57: -1.28 0.66 -3.72", "about_this_form": ["This form came from a search for H on metal, which usually isn't the lowest at this charge: in r²SCAN a hydroxyl beside a metal–metal bond is often lower.", "The film doesn't go back once this defect is undone, so its changes include a lasting rearrangement."], "nuclei": [{"nucleus": "²H of atom 174", "is": "an H on metal", "neighbours_(and_how_many_O_each_metal_has)": "Ga at 1.71 Å (4 O), Zn at 1.74 Å (4 O); nearest O at 2.56 and 2.57 Å", "C_Q_MHz": {"r²SCAN": 0.069, "LAK": 0.071, "HSE06": 0.072}, "η": {"r²SCAN": 0.14, "LAK": 0.14, "HSE06": 0.15}}, {"nucleus": "¹⁷O of atom 158", "is": "the most changed O within 4 Å", "neighbours_(and_how_many_O_each_metal_has)": "Ga at 1.87 Å (4 O), Ga at 1.90 Å (5 O), Ga at 1.92 Å (4 O)", "from_the_defect_Å": 2.57, "in_the_perfect_film": "Ga at 1.83 Å (4 O), Ga at 1.86 Å (4 O), Ga at 1.94 Å (5 O)", "moved_from_there_Å": 0.38, "in_the_perfect_film_in_r²SCAN": {"C_Q_MHz": -4.8, "η": 0.97}, "C_Q_MHz": {"r²SCAN": 3.99, "LAK": 3.72, "HSE06": 4.16}, "η": {"r²SCAN": 0.56, "LAK": 0.6, "HSE06": 0.55}}, {"nucleus": "⁷¹Ga of atom 26", "is": "the nearest metal to an H on metal", "neighbours": "O at 1.92, 1.94, 2.01 and 2.11 Å; H at 1.71 Å; nearest metal Ga at 2.85 Å", "from_the_defect_Å": 1.71, "in_the_perfect_film": "O at 1.83, 1.87, 1.89 and 1.89 Å; nearest metal Ga at 2.76 Å", "moved_from_there_Å": 0.56, "in_the_perfect_film_in_r²SCAN": {"C_Q_MHz": 18.2, "η": 0.72}, "C_Q_MHz": {"r²SCAN": 16.4, "LAK": 16.7, "HSE06": 16.7}, "η": {"r²SCAN": 0.59, "LAK": 0.57, "HSE06": 0.63}}], "other_atoms_within_4_Å": {"columns": "the atom (and its neighbours), its distance from the defect in Å, C_Q in MHz in the perfect film in r²SCAN, the same here in r²SCAN, LAK and HSE06, and η here in r²SCAN", "rows": ["Zn 66 (4 O and 1 H, was 4 O) 1.74 45.1 -16.8 -17.1 -17.3 0.52", "O 147 (Ga3) 2.56 5.49 5.02 4.76 5.19 0.27", "O 146 (Ga3) 2.59 3.99 -2.95 -2.81 -3.10 0.58", "O 74 (Ga2Zn) 2.75 4.68 4.89 4.50 5.12 0.49", "O 140 (Ga2Zn) 2.89 5.30 5.05 4.78 5.18 0.47", "O 162 (Ga2Zn2, was Ga2Zn) 2.91 4.18 -3.73 -3.43 -3.98 0.67", "O 121 (Ga3) 2.92 5.52 5.58 5.24 5.80 0.24", "Ga 17 (5 O) 3.00 -11.4 -17.7 -17.7 -18.4 0.70", "Ga 7 (4 O) 3.10 -13.0 -13.6 -13.6 -14.2 0.42", "O 110 (Ga2Zn) 3.16 5.75 6.29 5.97 6.42 0.17", "O 73 (Ga3) 3.17 4.83 4.93 4.66 5.10 0.44", "Ga 0 (5 O) 3.23 -14.7 -12.5 -12.5 -13.0 0.81", "Ga 25 (4 O) 3.31 -21.3 -18.2 -18.2 -19.0 0.64", "Ga 52 (4 O) 3.39 25.5 -21.7 -21.7 -22.5 0.80", "Ga 9 (4 O) 3.55 -19.1 -17.1 -17.1 -17.8 0.41", "O 149 (Ga2Zn) 3.57 4.38 4.43 4.17 4.55 0.82", "O 112 (Ga4) 3.73 -3.05 -2.12 -1.99 -2.22 0.86", "O 94 (Ga3) 3.74 5.31 5.13 4.66 5.37 0.44", "O 133 (Ga3) 3.91 5.09 4.68 4.47 4.83 0.65", "Ga 28 (4 O) 3.96 -13.0 15.6 15.5 16.1 0.86", "Ga 57 (5 O) 3.99 19.8 14.8 15.0 15.3 0.29"]}, "run_times": ["r²SCAN ground state, with core levels and field gradients, in VASP, 2 runs (174 to 175 atoms): 527 to 658 s each on 16 vCPUs (AMD EPYC, Intel Xeon).", "LAK ground state, with core levels and field gradients, in VASP (175 atoms): 804 s on 16 vCPUs (Intel Xeon).", "HSE06 ground state, with core levels and field gradients, in VASP (175 atoms): 3,437 s on 16 vCPUs (AMD EPYC)."]}